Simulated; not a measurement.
{"title": "The residual resistivity of Ru (hcp) with Cu on sites of Ru, 3.1 for each 100 of all its sites", "composition, at.%": {"Ru": 96.9, "Cu": 3.1}, "the perfect crystal": "Ru (hcp), P6_3/mmc (194)", "series": ["The residual resistivity of Ru (hcp) with Cu on sites of Ru", "The residual resistivity of Ru (hcp) with defects, about 3 for each 100 of all the crystal's sites", "The residual resistivity of metals with Cu on sites of the host, about 3 for each 100 of all the crystal's sites"], "method": "The Kubo–Greenwood formula, summed by our own script on the levels and velocities of plane-wave PAW DFT in VASP 6.6.1, in r²SCAN, PBEsol and LDA, all on structures that PBEsol relaxed at 400 eV on 2×2×2 k-points. Each method has one self-consistent run on each cell, on 8 other inequivalent k-points, at 400 eV, with a Gaussian smearing of 0.1 eV and the PBE PAW datasets Cu and Ru. The runs have no spin, and no moments were tried. A periodic cell conducts perfectly by itself, so each one's conductivity, as a mean over directions, was summed with an added scattering rate η of 0.1 to 0.5 eV (a Lorentzian's half width), and fitted to 1/(ρ + aη) + cη. The result is the cells' mean ρ, and the extrapolation is our own. The atoms are at rest, so it leaves out phonons, as well as grain boundaries, surfaces, spin–orbit coupling and localisation beyond the cell.", "structures found by": "Three supercells of different shapes each had 192 Ru sites. In each, 6 random Ru atoms were replaced by Cu. Each cell was shaken and relaxed on the learned potential PET-MAD, and PBEsol then relaxed its atoms and its cell. The disorder is frozen in, and wasn't annealed. We didn't calculate whether the crystal would hold so much, or would hold it in this form, so a real film may instead have other defects, clusters or a second phase.", "our tests": "We compared about 680 of our results with about 3 defects for each 100 sites, in PBEsol, with the dilute limit by another method and program, which they needn't match exactly. In hosts with ample carriers, about 530 defects with no spin gave a median of 0.99 times that limit, with four fifths between 0.78 and 1.22 times, and all between 0.3 and 2.5. Another 70 weak scatterers, whose limit is under 5 µΩ·cm, gave 0.8 to 2.3 times, and 34 that were run with spin 0.2 to 1.9. In semimetals and other hosts with few carriers, 46 gave 0.1 to 3.3 times. That leaves out the cases that we call unresolved and ten whose guests lay in another place, and no larger amount was compared. The functionals share these errors, so their spread is no bound on them.", "lab check": "This method narrowly passed its lab check on crystals. r²SCAN (or PBEsol, for three with moments) was off by a factor of 1.32 on average, where our limit for passing is 1.35, against the measured residual resistivities of 21 crystals with 2 to 26% of vacancies or solutes. It gave 0.6 to 1.3 times the measured value, but 3.5 times for one nitride whose perfect crystal is unstable. It put in the right order all ten pairs that differ only in amount, and whose measured values differ by over 20%. None had interstitials or exchanged atoms, and none was of NiAl, TiN, Ru, Mo, Rh or Ir.", "results": {"r²SCAN": {"the residual resistivity, in µΩ·cm": 13.2, "the same from each cell alone, µΩ·cm": [10.9, 14.8, 13.8], "the same from η of 0.2 to 0.6 eV, µΩ·cm": 14.1, "the same for the perfect crystal, which should give zero, µΩ·cm": 0.3, "states at the Fermi level, per eV and atom": 0.81, "the perfect crystal's states there": 0.83}, "PBEsol": {"the residual resistivity, in µΩ·cm": 13.0, "the same from each cell alone, µΩ·cm": [10.4, 14.6, 13.9], "the same from η of 0.2 to 0.6 eV, µΩ·cm": 13.9, "the same for the perfect crystal, which should give zero, µΩ·cm": 0.3, "states at the Fermi level, per eV and atom": 0.85, "the perfect crystal's states there": 0.85}, "LDA": {"the residual resistivity, in µΩ·cm": 13.0, "the same from each cell alone, µΩ·cm": [10.7, 14.6, 13.7], "the same from η of 0.2 to 0.6 eV, µΩ·cm": 13.9, "the same for the perfect crystal, which should give zero, µΩ·cm": 0.3, "states at the Fermi level, per eV and atom": 0.85, "the perfect crystal's states there": 0.86}}, "the methods' range, as % of their mean": 2, "the resistivity over the number of defects for each 100 of all the sites, µΩ·cm": {"r²SCAN": 4.2, "PBEsol": 4.2, "LDA": 4.2}, "each element's rough share of the states at the Fermi level within the atoms' spheres, in r²SCAN, %": {"Ru": 98, "Cu": 2}, "the relaxed cells, in PBEsol": {"density, g/cm³": 12.6, "the perfect crystal's density, g/cm³": 12.7, "swelling over the perfect crystal with as many sites, % by volume (unsure by 0.5 points or more)": -0.3, "the largest principal strain of any cell against the perfect crystal, at equal volumes, % (unsure by up to 2 points)": 0.1, "rms move of the atoms from their sites, Å": 0.01, "shortest and typical distance from an atom of the first element to the nearest of the second, Å": {"Cu–Cu": [2.6, 3.7], "Cu–Ru": [2.61, 2.62], "Ru–Ru": [2.58, 2.61]}}, "the first cell": {"vectors, Å": [[5.366, -9.294, -8.476], [10.73, 0.001, 8.474], [-5.364, -9.289, 8.472]], "atoms, Å": [["Cu", 0.01, -7.75, 1.06], ["Cu", 6.7, -8.52, -1.07], ["Cu", 6.71, -10.06, -3.17], ["Cu", 5.37, -1.55, 3.18], ["Cu", 8.04, -3.09, 5.29], ["Cu", 1.34, -3.87, -1.05], ["Ru", 1.35, -14.71, 1.06], ["Ru", 2.69, -15.5, 3.17], ["Ru", 0.0, -12.39, 1.05], ["Ru", 1.34, -13.16, 3.18], ["Ru", 0.0, -12.39, 5.28], ["Ru", 1.32, -13.16, 7.41], ["Ru", -1.34, -10.07, 5.29], ["Ru", 0.0, -10.84, 7.42], ["Ru", -2.68, -7.74, 5.29], ["Ru", -1.35, -8.53, 7.42], ["Ru", 2.68, -17.04, 1.05], ["Ru", 4.02, -17.8, 3.17], ["Ru", 4.01, -14.73, 5.29], ["Ru", 5.36, -15.49, 7.41], ["Ru", 2.67, -12.37, 1.06], ["Ru", 4.02, -13.17, 3.17], ["Ru", 2.68, -12.39, 5.31], ["Ru", 4.02, -13.18, 7.41], ["Ru", 1.34, -10.07, 1.06], ["Ru", 2.69, -10.83, 3.17], ["Ru", 1.34, -10.06, 5.29], ["Ru", 2.69, -10.84, 7.41], ["Ru", 1.34, -10.07, 9.52], ["Ru", 2.69, -10.84, 11.64], ["Ru", 1.33, -8.51, 3.19], ["Ru", 0.0, -7.74, 5.3], ["Ru", 1.34, -8.52, 7.41], ["Ru", 0.0, -7.75, 9.53], ["Ru", 1.34, -8.51, 11.65], ["Ru", -1.33, -5.4, 5.29], ["Ru", 0.0, -6.19, 7.42], ["Ru", 4.02, -14.71, 1.05], ["Ru", 5.37, -15.48, 3.18], ["Ru", 2.69, -12.39, -3.19], ["Ru", 4.03, -13.15, -1.06], ["Ru", 6.71, -14.71, 5.29], ["Ru", 8.05, -15.48, 7.41], ["Ru", 5.37, -12.39, 1.06], ["Ru", 6.71, -13.16, 3.17], ["Ru", 5.36, -12.39, 5.29], ["Ru", 6.71, -13.16, 7.42], ["Ru", 5.36, -12.39, 9.53], ["Ru", 6.71, -13.16, 11.66], ["Ru", 4.02, -10.06, -3.17], ["Ru", 5.37, -10.84, -1.04], ["Ru", 4.03, -10.06, 1.05], ["Ru", 5.37, -10.84, 3.18], ["Ru", 4.02, -10.07, 5.28], ["Ru", 5.36, -10.84, 7.42], ["Ru", 4.02, -10.06, 9.53], ["Ru", 5.34, -10.84, 11.65], ["Ru", 2.68, -7.74, -3.19], ["Ru", 4.01, -8.51, -1.07], ["Ru", 2.69, -7.74, 1.06], ["Ru", 4.03, -8.52, 3.18], ["Ru", 2.69, -7.74, 5.29], ["Ru", 4.03, -8.51, 7.42], ["Ru", 2.68, -7.74, 9.53], ["Ru", 4.02, -8.51, 11.65], ["Ru", 8.05, -17.04, 5.3], ["Ru", 9.4, -17.82, 7.42], ["Ru", 1.34, -5.41, 1.06], ["Ru", 2.68, -6.18, 3.17], ["Ru", 1.34, -5.42, 5.3], ["Ru", 2.68, -6.19, 7.41], ["Ru", 6.71, -14.71, 1.05], ["Ru", 8.04, -15.5, 3.17], ["Ru", 0.01, -3.1, 1.07], ["Ru", 1.34, -3.87, 3.17], ["Ru", 5.37, -12.39, -3.18], ["Ru", 6.71, -13.16, -1.08], ["Ru", 9.39, -14.71, 9.54], ["Ru", 0.0, -15.49, 3.18], ["Ru", 8.05, -12.39, 5.29], ["Ru", 9.39, -13.16, 7.41], ["Ru", 8.06, -12.37, 9.53], ["Ru", -1.34, -13.16, 3.18], ["Ru", 6.71, -10.05, 1.06], ["Ru", 8.05, -10.84, 3.18], ["Ru", 6.7, -10.07, 5.29], ["Ru", 8.05, -10.84, 7.41], ["Ru", 6.7, -10.07, 9.55], ["Ru", 8.05, -10.84, 11.65], ["Ru", 6.7, -10.07, 13.78], ["Ru", -2.68, -10.83, 7.41], ["Ru", 5.37, -7.74, -3.2], ["Ru", 5.35, -7.75, 1.08], ["Ru", 6.7, -8.51, 3.16], ["Ru", 5.38, -7.73, 5.3], ["Ru", 6.71, -8.52, 7.41], ["Ru", 5.39, -7.74, 9.53], ["Ru", 6.71, -8.52, 11.65], ["Ru", 5.36, -7.76, 13.76], ["Ru", -4.02, -8.51, 7.42], ["Ru", 4.03, -5.44, -3.17], ["Ru", 5.37, -6.19, -1.06], ["Ru", 4.02, -5.42, 1.05], ["Ru", 5.36, -6.19, 3.18], ["Ru", 4.02, -5.4, 5.29], ["Ru", 5.36, -6.19, 7.41], ["Ru", 4.02, -5.42, 9.53], ["Ru", 5.37, -6.2, 11.66], ["Ru", 9.39, -14.71, 5.29], ["Ru", 10.73, -15.49, 7.41], ["Ru", -2.71, -12.39, 5.29], ["Ru", 4.04, -3.89, -1.07], ["Ru", 2.67, -3.12, 1.08], ["Ru", 4.02, -3.88, 3.17], ["Ru", 2.7, -3.11, 5.29], ["Ru", 4.02, -3.86, 7.42], ["Ru", 8.05, -12.39, 1.05], ["Ru", 9.39, -13.16, 3.17], ["Ru", 1.34, -0.78, 1.06], ["Ru", 2.68, -1.55, 3.16], ["Ru", 8.05, -10.84, -1.04], ["Ru", 0.0, -17.03, 1.05], ["Ru", 6.71, -8.53, -5.31], ["Ru", 10.73, -12.39, 5.3], ["Ru", 1.34, -13.17, -1.06], ["Ru", 9.39, -10.06, 1.04], ["Ru", 10.73, -10.84, 3.17], ["Ru", 9.39, -10.06, 5.29], ["Ru", 10.73, -10.83, 7.41], ["Ru", 9.38, -10.07, 9.53], ["Ru", 0.0, -10.84, 3.18], ["Ru", 8.04, -7.74, -3.2], ["Ru", 9.38, -8.52, -1.07], ["Ru", 8.04, -7.74, 1.08], ["Ru", 9.39, -8.52, 3.17], ["Ru", 8.05, -7.74, 5.29], ["Ru", 9.4, -8.49, 7.4], ["Ru", 8.05, -7.74, 9.53], ["Ru", -1.33, -8.51, 3.19], ["Ru", 1.35, -14.71, 5.29], ["Ru", 8.05, -6.19, -1.05], ["Ru", 6.71, -5.43, 1.06], ["Ru", 8.04, -6.17, 3.19], ["Ru", 6.7, -5.42, 5.29], ["Ru", 8.05, -6.19, 7.42], ["Ru", 6.7, -5.42, 9.53], ["Ru", 8.05, -6.19, 11.64], ["Ru", 12.08, -14.71, 5.29], ["Ru", 2.69, -15.49, -1.07], ["Ru", 5.36, -3.09, 1.04], ["Ru", 6.72, -3.87, 3.16], ["Ru", 5.35, -3.09, 5.31], ["Ru", 6.73, -3.87, 7.43], ["Ru", 10.73, -12.39, 1.05], ["Ru", 12.07, -13.17, 3.18], ["Ru", -1.33, -10.07, 9.52], ["Ru", 9.4, -10.07, -3.16], ["Ru", 10.73, -10.85, -1.07], ["Ru", 12.09, -10.07, 5.29], ["Ru", 2.68, -10.84, -1.06], ["Ru", 10.73, -7.74, 1.06], ["Ru", 12.07, -8.52, 3.18], ["Ru", 10.73, -7.73, 5.3], ["Ru", 1.35, -8.51, -1.09], ["Ru", 9.39, -5.42, 1.06], ["Ru", 10.73, -6.19, 3.17], ["Ru", 9.39, -5.43, 5.3], ["Ru", 10.73, -6.2, 7.41], ["Ru", 9.39, -5.41, 9.53], ["Ru", 0.0, -6.2, 3.19], ["Ru", 2.68, -12.39, 9.54], ["Ru", 9.38, -3.87, 3.16], ["Ru", 9.38, -3.86, 7.42], ["Ru", 8.06, -3.11, 9.52], ["Ru", -1.34, -3.86, 3.18], ["Ru", 6.67, -0.77, 5.31], ["Ru", 8.04, -1.55, 7.43], ["Ru", 12.07, -10.06, 1.06], ["Ru", 13.41, -10.84, 3.17], ["Ru", 5.38, -17.05, 5.29], ["Ru", 12.06, -8.52, -1.06], ["Ru", 13.41, -7.75, 1.05], ["Ru", 4.03, -8.52, -5.29], ["Ru", 6.71, -14.71, 9.53], ["Ru", 13.41, -6.2, 3.18], ["Ru", 12.07, -5.41, 5.28], ["Ru", 2.69, -6.21, -1.06], ["Ru", 10.74, -3.1, 5.29], ["Ru", 4.03, -10.06, 13.77], ["Ru", 10.72, -1.54, 7.41], ["Ru", 14.75, -10.07, 1.06], ["Ru", 5.39, -10.84, -5.33]]}, "run_times": ["relaxations with the learned potential PET-MAD, and not DFT, 4 runs (192 atoms): 24 to 36 s each on 4 vCPUs (AMD EPYC, Intel Xeon).", "PBEsol relaxation, in VASP, 4 runs (192 atoms): 1,174 to 3,510 s each on 32 vCPUs (AMD EPYC, Intel Xeon).", "r²SCAN single point with optical matrix elements, in VASP, 6 runs (192 atoms): 1,785 to 4,875 s each on 32 vCPUs (AMD EPYC, Intel Xeon).", "PBEsol single point with optical matrix elements, in VASP, 6 runs (192 atoms): 1,512 to 3,899 s each on 32 vCPUs (AMD EPYC, Intel Xeon).", "LDA single point with optical matrix elements, in VASP, 6 runs (192 atoms): 1,938 to 4,462 s each on 32 vCPUs (AMD EPYC)."]}